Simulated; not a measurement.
{"formula": "KCuSe", "space_group": "P6_3/mmc", "property": "electric field gradients and quadrupole couplings", "method": {"name": "r²SCAN", "program": "dft", "known_error": "In our tests on 74 crystals, 83 quadrupole couplings of various elements lay typically 10% from the measured ones, and within 25% four times in five, though small ones can be far off."}, "notes": ["The gradients are for atoms at rest. Vzz is the tensor's principal value of largest size. A coupling is the size of eQVzz/h, for the isotope's tabulated quadrupole moment Q (Stone, IAEA, INDC(NDS)-0833, 2021).", "The remaining notes are on the crystal's structure and ground state.", "A real form can lie above another if it is made at high pressure or temperature. DFT can also misrank two forms, as r²SCAN puts rutile above anatase, and hcp Co above bcc.", "r²SCAN puts Cu's and Ag's filled d levels too high, so such a compound's gap is typically 0.6 to 1.1 eV too narrow, and can close."], "values": {"sites": {"K": {"Vzz_1e21_V_per_m2": -1.64, "asymmetry": 0.0, "isotope": "39K", "quadrupole_coupling_size_MHz": 2.39, "highest_NQR_line_MHz": 1.2}, "Cu": {"Vzz_1e21_V_per_m2": 11.6, "asymmetry": 0.0, "Vzz_axis": "along c", "isotope": "63Cu", "quadrupole_coupling_size_MHz": 61.8, "highest_NQR_line_MHz": 30.9}, "Se": {"Vzz_1e21_V_per_m2": -9.04, "asymmetry": 0.0}}}, "structure": {"cell": {"a": 4.157, "c": 9.654}, "sites": [["K", "2a", 0, 0, 0], ["Cu", "2c", "1/3", "2/3", 0.25], ["Se", "2d", "1/3", "2/3", 0.75]], "relaxed_in": "r²SCAN", "starting_structure": "a measured one from the Crystallography Open Database"}, "ground_state": {"method": "r²SCAN", "program": "dft", "energy_above_hull_meV_per_atom": 13, "magnetic_order": "none"}, "notes_on_the_results": {"notes": ["By Löwdin's projections, Cu's d orbitals hold 9.86 electrons, and dxy + dx²−y² − (dxz + dyz)/2 − dz² is 0.00, with z along the axis of Vzz. These counts move charge from anions to cations, so they compare only between sites with like neighbours, and to about 0.03 electron. A positive imbalance makes Vzz more positive, but uneven p orbitals, which aren't counted, often outweigh it.", "The remaining notes are on the crystal's structure and ground state.", "Another structure of this formula, one from Alexandria in space group Cmcm, lies 8 meV per atom below the crystal."]}, "run_times": {"this_property": ["r²SCAN single point with electric field gradients (6 atoms, 324 k-points): 5 s on 4 vCPUs (AMD EPYC).", "r²SCAN single point (6 atoms, 324 k-points): 14 s on 4 vCPUs (Intel Xeon).", "Together these used 76 vCPU-seconds."]}}